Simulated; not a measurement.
{"property": "capture of carriers at a defect's level", "host": "monoclinic HfO₂", "formula": "HfO2", "space_group": "P2_1/c", "defect": "Al on a site of Hf", "symbol": "Al_Hf", "level": "(+1/0)", "series": ["Capture at the levels of Al_Hf in monoclinic HfO₂", "Capture at the (+1/0) level of Al_Hf in monoclinic HfO₂, alone and with a neighbouring defect", "Capture at the (+1/0) level of defects on a site of Hf in monoclinic HfO₂", "Capture at the (+1/0) level of Al on a cation's site, in several hosts"], "method": "Every value is calculated by DFT, and not measured, in our plane-wave PAW DFT code. Each is under its method's name: the screened hybrid HSE06; DD-r²SCAN, which is r²SCAN with a share of 1/ε∞ = 0.22 of unscreened exact exchange; the middle-range hybrid HISS; or plain r²SCAN, whose gap is too narrow. The cell has 144 sites, on r²SCAN's lattice, with one mean-value k-point and smooth cutoffs centred on 510 eV (HSE06 and HISS) and 540 eV (DD-r²SCAN and r²SCAN). Each charge's start came from a search of many sites, shapes and spins in r²SCAN and HSE06, on an earlier build. HSE06 relaxed those starts. To find two states that a downhill path joins, one charge's structure is then given the other charge and relaxed. Each method relaxed both states at those spins, and followed each along the line through the minima, with closed shells kept unpolarised. Lower electronic states were searched for at both minima's structures, and not at the other points. The points take a looser SCF tolerance than the default, which moved a test's energy by under 0.2 meV. Where the carrier leaves its orbital on the defect, the difference of the two curves is extended as a straight line. Levels have Kumagai and Oba's correction (Phys. Rev. B 89, 195205), and count from that method's own band edges. The ions beyond the cell are added, as a second vibration that a point charge displaces, to the relaxation energies, Huang–Rhys factors, light, barriers and cross-sections. Cross-sections follow Alkauskas, Yan and Van de Walle (Phys. Rev. B 90, 075202), on each method's anharmonic curves. All take HSE06's electron–phonon coupling with the bands within 26 meV of the edge, uncorrected for the cell's charge, and a point charge's Sommerfeld factor at HSE06's harmonic mean mass. That analysis is by our own code. There is no spin–orbit coupling, dispersion term, vibrational entropy or narrowing of the gap by vibrations.", "lab_check": {"result": "This kind missed most of the marks that were set before it was compared with measurements. Only its levels passed. The figures are HSE06's, mostly for Si, Ge and GaN, and no gate oxide or silicon nitride was checked.", "levels": "Passed in HSE06 and DD-r²SCAN, and missed in the other two. 55 of 57 were found, and missed by 0.13 eV on average (10% of the gap), and by up to 0.67. DD-r²SCAN's missed by 0.13, HISS's by 0.18 and r²SCAN's by 0.28. Differences within a host missed by 0.14 eV, which is 90% of their mean size, though those over 0.2 eV had the right sign in 93% of pairs. The only three in oxides (Ga₂O₃ and ZnO) were all about 0.4 eV too shallow (34 to 71% of their depth). HSE06's gaps of GaN and AlN are 8% too narrow, and the other hybrids' 5 to 16% too wide. Oxides' gaps may be further off.", "relaxation_energies": "Missed. 20 were too large by 0.17 eV on average (53% of the measured mean), as an offset and not a factor, and the other hybrids' were larger still. In GaN about 0.07 eV of that comes from how the measured ones are defined. Changes within a host were good to 28%, and those over 0.1 eV had the right sign in 96% of pairs. Ten phonon energies were 37% too low, largely as they leave out the ions beyond the cell.", "light": "Missed. All 16 energies were too low, by 0.45 eV on average (17%; DD-r²SCAN's missed by 12% and HISS's by 11%) and by up to 1.3 in ZnO, though changes over 0.2 eV within a host all had the right sign. Ten widths in GaN were within 11% on average, but their order was unreliable.", "cross_sections": "Missed badly. 30 of 44 got a value. The 16 that release under three times their relaxation energy were off by a median factor of 10, and by up to 10⁵. The other 14 were off by a median factor of about 6,000, and by up to 10¹⁰ or more, nearly all too low, as were all 7 at attractive centres.", "barriers": "Missed. The cross-sections' own had a value for only 11, which missed by 0.02 eV on average, or as much as their size. Of the 16 classical barriers on the curves, 8 were under 0.1 eV, and the rest were 0.12 to 2.3 eV. So a high barrier or a small cross-section here doesn't show that the real capture is slow."}, "known_error": "A random sample, of 69 levels of 25 defects, was repeated in HSE06 in a cell about twice as large, at one k-point. In gaps over 2 eV the levels moved by 0.3% of the gap on average, the relaxation energies by 1.5% of their mean and the barriers by 5% of theirs. In narrower gaps those were 1.3%, 7% and 27%, the last mostly in a few cases. Cross-sections typically moved under twofold, but at worst by over 10⁵ (in Ge). By the later, fuller set of those repeats, about one in nine distances between the minima, and one in seven Huang–Rhys factors, moved by 10% or more. Searching 26 crossings in all coordinates changed their barriers by about 20% of their mean, and lowered 5 by over 0.1 eV. In a small cell, VASP's HSE06 repeated 172 sums of the two relaxation energies to 0.3% of their mean in the wider gaps, and to 0.5% in the narrower. In one more it ended in another electronic state, and was 55% higher. A barrier that rests on an extended curve is rough. Searching 61 defects again, with three times the random moves, found a lower state at 7 of their 183 stable charges (4%).", "definitions": "Q is the mass-weighted distance along the straight line from the higher charge's minimum (x = 0) to the lower's (x = 1). A charge's relaxation energy is its energy at the other's structure above its own minimum. Its phonon energy is from the cell's curvature along Q about that minimum, and its Huang–Rhys factor counts the phonons in its relaxation. A barrier on the curves is the least classical energy at which the two states meet, with the carrier at its band's edge. Tunnelling or a crossing off the line can make a real activation energy far lower, and a repulsive centre's field adds to it. Marcus's is (released − λ)²/4λ, for the mean relaxation energy λ, where the two are within twofold. A capture is inverted if it releases more than the final charge's relaxation energy. Light's energies are vertical ones, between the level and that band's edge. They're given where they lie in the gap and both charges keep the carrier on the defect, and don't show that it glows. A width is at half height, for a Gaussian. It takes one vibration along the line for all those in the cell, and so is narrower than they would give wherever soft and stiff ones both take part. A cross-section is for direct capture by many phonons alone, into one final structure, and is the coefficient over √(3kT/m), with the density-of-states mass. It leaves out capture through excited or hydrogen-like states, other vibrations, Auger capture and light, so a real one can be far larger. The carrier is taken to be in its band, though many oxides trap holes by themselves. A host's atom between the sites, with an empty site beside it, has sometimes just swung aside by about 1 Å, with its bonds whole. A small v is a vacancy.", "notes_with_values_in_HSE06_unless_they_name_another_method": ["In this host HSE06 traps a hole with no defect, about 0.11 eV from its band's edge. So a defect binds one only by as much as its level is deeper than that.", "Some of these results are doubtful; see the notes after them."], "band_gap_eV": {"HSE06": 5.72, "DD-r²SCAN": 6.58, "HISS": 6.58, "r²SCAN": 4.59}, "level_above_valence_band_eV": {"HSE06": 0.5, "DD-r²SCAN": 0.97, "HISS": 0.96, "r²SCAN": -0.06}, "distance_between_the_minima_u½Å": {"HSE06": 2.9, "DD-r²SCAN": 3.05, "HISS": 3.17, "r²SCAN": 2.24}, "longest_move_of_an_atom_Å": {"HSE06": 0.14, "DD-r²SCAN": 0.13, "HISS": 0.13, "r²SCAN": 0.12}, "part_of_each_relaxation_energy_from_ions_beyond_the_cell_eV": 0.28, "states": [{"charge": 1, "net_spin_μB": 2, "structure_in_HSE06": "One Al lies 0.39 Å from a 7-fold site of Hf, with 6 O at 1.84 to 2.09 Å.", "relaxation_is_a_rough_one_from_an_extended_curve_in": "HSE06, DD-r²SCAN and r²SCAN", "relaxation_energy_eV": {"HSE06": 0.98, "DD-r²SCAN": 1.16, "HISS": 1.27, "r²SCAN": 0.54}, "phonon_energy_meV": {"HSE06": 28, "DD-r²SCAN": 28, "HISS": 29, "r²SCAN": 23}, "Huang_Rhys_factor": {"HSE06": 29.0, "DD-r²SCAN": 34.0, "HISS": 38.0, "r²SCAN": 15.0}}, {"charge": 0, "net_spin_μB": 1, "structure_in_HSE06": "One Al lies 0.37 Å from a 7-fold site of Hf, with 6 O at 1.84 to 2.10 Å.", "relaxation_energy_eV": {"HSE06": 1.17, "DD-r²SCAN": 1.3, "HISS": 1.4, "r²SCAN": 0.65}, "phonon_energy_meV": {"HSE06": 31, "DD-r²SCAN": 31, "HISS": 32, "r²SCAN": 29}, "Huang_Rhys_factor": {"HSE06": 32.0, "DD-r²SCAN": 36.0, "HISS": 39.0, "r²SCAN": 16.0}}], "electron_capture": {"reaction": "Al_Hf(+1) + e⁻ → Al_Hf(0)", "centre": "attractive", "energy_released_eV": {"HSE06": 5.22, "DD-r²SCAN": 5.61, "HISS": 5.61, "r²SCAN": 4.64}, "barrier_rests_on_an_extended_curve_in": "HSE06, DD-r²SCAN, HISS and r²SCAN", "barrier_on_the_curves_eV": {"HSE06": "over 2.5", "DD-r²SCAN": "over 2.5", "HISS": "over 2.5", "r²SCAN": "over 2.5"}, "Marcus's_barrier_eV": {"HSE06": "over 2.5", "DD-r²SCAN": "over 2.5", "HISS": "over 2.5", "r²SCAN": "over 2.5"}, "emitted_light_eV": {"HSE06": 4.06, "DD-r²SCAN": 4.31, "HISS": 4.22, "r²SCAN": 3.99}, "its_width_at_0_K_eV": {"HSE06": 0.49, "DD-r²SCAN": 0.54, "HISS": 0.56, "r²SCAN": 0.41}, "doubts_on_the_cross_section": "In HSE06 the capture releases over three times its relaxation energy, where one vibration gives far too little, and other routes usually take over. The coupling along the line is very weak, as it is where symmetry forbids it, so other vibrations, or a band just past the edge, may carry the capture. An attractive centre often captures much faster through its hydrogen-like states.", "direct_multiphonon_cross_section_at_300_K_cm²": {"HSE06": "under 1e-24", "DD-r²SCAN": "under 1e-24", "HISS": "under 1e-24", "r²SCAN": "under 1e-24"}, "in_HSE06": {"coupling_eV_per_u½Å": 0.002, "coupling_taken_at": "Al_Hf(+1)", "Sommerfeld_factor_at_300_K": 10.0}}, "hole_capture": {"reaction": "Al_Hf(0) + h⁺ → Al_Hf(+1)", "centre": "neutral", "energy_released_eV": {"HSE06": 0.5, "DD-r²SCAN": 0.97, "HISS": 0.96, "r²SCAN": -0.06}, "barrier_rests_on_an_extended_curve_in": "HSE06, DD-r²SCAN and r²SCAN", "barrier_on_the_curves_eV": {"HSE06": 0.07, "DD-r²SCAN": 0.01, "HISS": 0.02}, "Marcus's_barrier_eV": {"HSE06": 0.08, "DD-r²SCAN": 0.01, "HISS": 0.03, "r²SCAN": 0.18}, "absorbed_light_that_frees_the_carrier_eV": {"HSE06": 1.66, "DD-r²SCAN": 2.27, "HISS": 2.36, "r²SCAN": 0.6}, "doubts_on_the_cross_section": "A value over 1.4e-14 cm² passes what s-wave scattering allows at 300 K, so it only shows that the capture is very fast.", "direct_multiphonon_cross_section_at_300_K_cm²": {"HSE06": 1.4e-15, "DD-r²SCAN": 1.5e-14, "HISS": 9e-15, "r²SCAN": 1.1e-17}, "its_range_among_the_hybrids_in_decades": 1.0, "in_HSE06": {"coupling_eV_per_u½Å": 0.024, "coupling_taken_at": "Al_Hf(+1)", "Sommerfeld_factor_at_300_K": 1.0, "coefficient_at_300_K_cm³_per_s": 8.9e-09, "cross_section_cm²": {"150 K": 9.1e-16, "450 K": 1.7e-15}, "its_activation_energy_near_300_K_eV": 0.02}}, "agreement_between_methods": {"the_level_lies": {"in the gap's lower half": "HSE06, DD-r²SCAN and HISS", "outside the gap": "r²SCAN"}, "the_lower_barrier_on_the_curves_is": {"the hole's": "HSE06, DD-r²SCAN, HISS and r²SCAN"}, "the_electron's_capture_is": {"inverted": "HSE06, DD-r²SCAN, HISS and r²SCAN"}, "the_hole's_capture_is": {"not inverted": "HSE06, DD-r²SCAN, HISS and r²SCAN"}, "range_of_λ_among_the_hybrids_as_percent_of_its_mean": 21}, "atoms_in_HSE06": {"orbital_that_takes_the_carrier": "By Löwdin's projections at x = 0.5 and one k-point, which can make like atoms differ, it has 57% on O7 (mostly p), 10% on O8 (mostly p) and 8% on O4 (mostly p), and 4% on the half of the atoms that is furthest from the defect.", "bonds_and_near_distances_that_change_most_Å_from_+1_to_0": ["Hf4–O4 2.560 → 2.393", "O7–Hf3 2.199 → 2.050", "O7–Hf1 2.196 → 2.113", "Hf5–O6 2.363 → 2.289", "Hf2–O7 2.134 → 2.061", "Hf1–O9 2.030 → 2.098"], "columns": "atom | place at x = 0, in Å from the defect's middle | move to x = 1, in Å | moments at x = 0 and 1, in μB | Bader charges likewise", "nearest_atoms": ["Al1 | 0.00 0.00 0.00 | 0.00 0.00 0.03 | 0.01 0.01 | 2.59 2.59", "O1 | -1.64 -0.84 0.01 | 0.00 -0.01 0.00 | 0.03 0.03 | -1.45 -1.45", "O2 | -0.71 0.85 -1.56 | -0.01 0.00 0.01 | 0.02 0.02 | -1.43 -1.43", "O3 | 1.05 -1.31 -0.92 | 0.00 0.00 0.00 | 0.00 0.00 | -1.48 -1.48", "O4 | 0.73 -0.93 1.60 | -0.05 -0.13 0.01 | 0.08 0.00 | -1.44 -1.48", "O5 | 1.48 1.26 -0.51 | 0.01 -0.02 -0.04 | 0.04 0.01 | -1.46 -1.48", "O6 | -0.98 1.54 1.02 | -0.08 -0.01 -0.03 | 0.84 0.81 | -0.87 -0.88", "O7 | 1.36 1.45 2.15 | -0.09 0.02 -0.01 | 0.71 0.01 | -0.88 -1.36", "Hf1 | 2.26 2.83 0.69 | -0.05 -0.06 0.07 | 0.00 0.00 | 2.77 2.78", "Hf2 | 1.84 -0.23 3.38 | -0.04 0.08 -0.07 | 0.00 0.00 | 2.76 2.77", "Hf3 | -0.40 2.45 3.00 | 0.06 -0.04 -0.02 | 0.01 0.00 | 2.77 2.76", "Hf4 | -0.44 -2.78 2.92 | 0.03 0.03 -0.02 | 0.00 0.00 | 2.76 2.77", "Hf5 | -2.93 2.85 0.72 | 0.01 0.00 0.01 | 0.00 0.01 | 2.77 2.76", "O8 | 2.95 3.45 2.63 | 0.08 0.10 -0.02 | 0.08 0.00 | -1.32 -1.36", "O9 | 3.43 4.34 0.01 | -0.01 -0.03 0.00 | 0.00 0.00 | -1.36 -1.37"]}, "curves_in_HSE06": {"columns": "x | Q in u½Å | the cell's energy in eV above its own minimum, of Al_Hf(+1) | of Al_Hf(0). Brackets mark a point that the curve leaves out, as one charge's electrons are changing their state there or before it, and a dash one that wasn't obtained.", "points": ["-1.81 | -5.24 | 2.598 | –", "-1.33 | -3.85 | 1.400 | –", "-0.87 | -2.53 | 0.602 | –", "-0.43 | -1.24 | 0.145 | (1.469)", "0.00 | 0.00 | 0.000 | 0.882", "0.25 | 0.72 | 0.048 | 0.520", "0.50 | 1.45 | 0.188 | 0.237", "0.75 | 2.17 | 0.404 | 0.060", "1.00 | 2.90 | (0.524) | 0.000", "1.38 | 4.01 | (0.666) | 0.148", "1.77 | 5.13 | (1.106) | 0.610", "2.15 | 6.24 | (1.880) | 1.412", "2.54 | 7.37 | (3.052) | 2.615"]}, "host_crystal": {"primitive_cell_Å": ["5.1136 0.0000 -0.0068", "0.0000 5.1816 0.0000", "-0.8647 0.0000 5.2237"], "supercell_matrix": [[-1, 2, -1], [1, 2, 1], [2, -1, -1]], "nearest_image_Å": 12.4, "means_over_directions_in_r²SCAN": {"optical_permittivity": 4.55, "static_permittivity": 17.6, "mean_longitudinal_optical_phonon_meV": 83}, "masses_of_one_band_and_valley_in_HSE06": {"electron": {"density_of_states": 1.6, "harmonic_mean": 1.3}, "hole": {"density_of_states": 3.1, "harmonic_mean": 2.7}}}, "notes_on_the_results": {"notes_with_values_in_HSE06_unless_they_name_another_method": ["The search for starts, in HSE06 or r²SCAN, met a state well under its own lowest Al_Hf(+1), at this charge or another, in which the host had rearranged further or another defect had formed. That state wasn't taken as a start.", "The search for starts, in HSE06 or r²SCAN, met a state well under its own lowest Al_Hf(0), at this charge or another, in which the host had rearranged further or another defect had formed. That state wasn't taken as a start.", "In r²SCAN the level lies outside the gap, so one of the two charges would give up its carrier to a band.", "With no defect, this host traps two holes in HSE06 as an O–O bond, and this level is little deeper than that, if at all. "]}, "run_times": ["HSE06 relaxation and search for lower electronic states in our DFT code, 3 runs (144 atoms): 39 to 45 s each on one H100.", "HSE06 in our DFT code: both charges' relaxations, the points of both curves, and the searches for lower electronic states (144 atoms): 335 s on one H100.", "HSE06 relaxation of the perfect supercell, and band edges in the primitive cell, in our DFT code (144 atoms): 19 s on one H200.", "HSE06 electron–phonon couplings with the band edges in our DFT code (144 atoms): 128 s on one H100.", "DD-r²SCAN in our DFT code: both charges' relaxations, the points of both curves, and the searches for lower electronic states (144 atoms): 425 s on one H100.", "DD-r²SCAN relaxation of the perfect supercell, and band edges in the primitive cell, in our DFT code (144 atoms): 17 s on one H200.", "HISS in our DFT code: both charges' relaxations, the points of both curves, and the searches for lower electronic states (144 atoms): 400 s on one H100.", "HISS relaxation of the perfect supercell, and band edges in the primitive cell, in our DFT code (144 atoms): 49 s on one H200.", "r²SCAN in our DFT code: both charges' relaxations, the points of both curves, and the searches for lower electronic states (144 atoms): 3,105 s on 32 vCPUs (Intel Xeon).", "r²SCAN relaxation of the perfect supercell, and band edges in the primitive cell, in our DFT code (144 atoms): 20 s on 32 vCPUs (AMD EPYC)."]}